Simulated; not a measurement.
{"formula": "La2ZnPdO6", "space_group": "P2_1/c", "property": "Seebeck coefficient against doping and temperature", "of": {"carriers": "holes"}, "method": {"name": "Boltzmann equation at a constant relaxation time, on HSE06's bands with spin–orbit coupling, as our own script fitted them to its levels and r²SCAN's", "program": "The DFT code and BoltzTraP2 26.3.1", "known_error": "In our only tests with gaps over 1 eV in r²SCAN, on three oxides and TiCoSb, whose gaps reach 2.2 eV, it fell short of all 14 measured coefficients, typically by a third."}, "notes": ["BoltzTraP2 interpolated the bands from 149 k-points that symmetry leaves distinct, and misses further points near the edges by about 2 meV.", "Each mass is that of one parabolic band with as many holes and the same conductivity or Seebeck coefficient.", "The values without an axis are for grains of all orientations side by side. In so low a symmetry the axes are the conductivity's principal ones, which are found anew at each doping and temperature.", "While one sign of carrier conducts, the coefficient depends on how the relaxation time changes with energy, and not on its length. The second set of values has scattering in proportion to the density of states, which in doped crystals missed measurements by more, nearly always falling short, and sometimes had the wrong sign.", "Doping only moves the Fermi level in the static crystal's bands, which is crude at 10²¹ per cm³. Phonon drag and polarons are left out, and whether the crystal can be so doped or so heated isn't calculated.", "The remaining notes are on the crystal's structure and ground state.", "The gap of an oxide of Zn, Cd, In or tetravalent Sn in r²SCAN is often half the real one."], "caution": "Some of these results are doubtful; see the notes after them.", "values": {"net_doping_per_cm3": [1e+18, 1e+19, 1e+20, 1e+21], "seebeck_coefficient_microvolt_per_K": {"300 K": [686, 488, 296, 129], "600 K": [785, 587, 390, 199], "900 K": [841, 643, 445, 250]}, "seebeck_coefficient_with_scattering_by_density_of_states_microvolt_per_K": {"300 K": [588, 391, 202, 56], "600 K": [705, 507, 310, 125], "900 K": [770, 572, 374, 182]}, "seebeck_coefficient_by_axis_microvolt_per_K": {"best conducting": {"300 K": [689, 491, 298, 127], "600 K": [781, 582, 385, 193], "900 K": [829, 631, 433, 237]}, "second": {"300 K": [696, 498, 305, 128], "600 K": [784, 586, 388, 195], "900 K": [841, 642, 444, 250]}, "third": {"300 K": [655, 457, 268, 141], "600 K": [803, 605, 409, 229], "900 K": [873, 675, 477, 285]}}, "conductivity_over_relaxation_time_1e18_per_ohm_m_s": {"300 K": [0.0072, 0.072, 0.7, 5.8], "600 K": [0.0044, 0.043, 0.43, 3.8], "900 K": [0.0029, 0.029, 0.29, 2.7]}, "conductivity_over_relaxation_time_by_axis_1e18_per_ohm_m_s": {"best conducting": {"300 K": [0.011, 0.11, 1.1, 9.2], "600 K": [0.0067, 0.067, 0.66, 5.8], "900 K": [0.0044, 0.044, 0.43, 4.0]}, "second": {"300 K": [0.0069, 0.069, 0.68, 6.0], "600 K": [0.0043, 0.043, 0.42, 3.7], "900 K": [0.0029, 0.029, 0.28, 2.6]}, "third": {"300 K": [0.0036, 0.036, 0.33, 2.3], "600 K": [0.0021, 0.021, 0.21, 1.8], "900 K": [0.0016, 0.016, 0.16, 1.5]}}, "fermi_level_below_the_valence_band_top_eV": {"300 K": [-0.14, -0.08, -0.01, 0.07], "600 K": [-0.35, -0.23, -0.11, 0.02], "900 K": [-0.6, -0.42, -0.24, -0.05]}, "conductivity_mass_in_electron_masses": {"300 K": [3.9, 3.9, 4.0, 4.9], "600 K": [6.5, 6.5, 6.6, 7.4], "900 K": [9.6, 9.6, 9.6, 10]}, "seebeck_mass_in_electron_masses": {"300 K": [4.4, 4.4, 4.6, 4.9], "600 K": [4.8, 4.8, 4.8, 4.8], "900 K": [4.9, 4.9, 4.9, 4.9]}, "highest_power_factor_over_relaxation_time_1e10_W_per_m_K2_s": {"300 K": 9.9, "600 K": 15, "900 K": 17}, "doping_at_that_power_factor_per_cm3": {"300 K": 7e+20, "600 K": 1e+21, "900 K": 1e+21}, "seebeck_coefficient_at_that_power_factor_microvolt_per_K": {"300 K": 154, "600 K": 199, "900 K": 250}, "gap_of_these_bands_eV": 2.9}, "structure": {"cell": {"a": 5.583, "b": 5.652, "c": 9.673, "beta": 125.22}, "sites": [["La", "4e", 0.2594, 0.0451, 0.7496], ["Zn", "2a", 0, 0, 0], ["Pd", "2d", 0.5, 0, 0.5], ["O", "4e", 0.169, 0.0186, 0.253], ["O", "4e", 0.2573, 0.7064, 0.0448], ["O", "4e", 0.3409, 0.213, 0.0456]], "relaxed_in": "r²SCAN", "starting_structure": "a calculated one from the Alexandria database"}, "ground_state": {"method": "r²SCAN", "program": "dft", "energy_above_hull_meV_per_atom": 0, "magnetic_order": "none"}, "notes_on_the_results": {"notes": ["The bands are r²SCAN's, corrected by a fit to HSE06's own levels at 50 k-points. Near the edges the fit misses a point that is left out of it by about 13 meV, on average.", "The bands have a gap of 2.90 eV, against a gap of 1.65 eV in r²SCAN with spin–orbit coupling. HSE06 places f bands only roughly, so these results would be unreliable if the narrow f bands of La lay near a band edge, which this calculation doesn't tell.", "Within 0.3 eV of their top, the valence bands have maxima at the zone-boundary point k = (0.5, 0.5, −0.5) (one valley), at the zone-boundary point k = (0.5, 0.5, −0.5) (one valley, 0.08 eV lower), at Γ (one valley, 0.12 eV lower), at the zone-boundary point k = (0.5, 0, 0) (one valley, 0.17 eV lower) and further off at other points. Here k is in the reciprocal axes of the conventional cell. Near the valence band's top the fit misses one of HSE06's own levels by 55 meV, so a valley there may be only the fit's, and the holes' masses and coefficients may be well off. Valleys with a barrier of under 15 meV between them count as one.", "The highest power factor is sought among the dopings of 10¹⁷ to 10²¹ per cm³ that give the coefficient the carriers' own sign, and leave the Fermi level within 0.5 eV of the gap. At 600 and 900 K it is still rising at one of those limits."]}, "run_times": {"this_property": ["r²SCAN+SOC single point with band energies, 5 runs (20 atoms, 36 k-points): from 16 s (bands at 8 k-points) to 49 s (bands at 78 k-points) on 16 vCPUs (AMD EPYC), summing to 2.7 min.", "Gaussian-process model of a hybrid's correction to the bands, 4 runs: 2 s each on 4 vCPUs (AMD EPYC), summing to 8 s.", "HSE06+SOC single point with band energies, 4 runs (20 atoms, 18 k-points, light settings): from 81 s (bands at 9 k-points) to 97 s (bands at 12 k-points) on 32 vCPUs (AMD EPYC), summing to 6.0 min.", "BoltzTraP2, band interpolation and Boltzmann transport (20 atoms, 17 bands, 149 irreducible k-points): 6 s on 4 vCPUs (AMD EPYC).", "BoltzTraP2, band interpolation and search for valleys (20 atoms, 17 bands, 149 irreducible k-points): 2 s on 4 vCPUs (AMD EPYC).", "Together these used 4.0 vCPU-hours."]}}